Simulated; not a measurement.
{"step": "CH3C(O)O* → CH2C(O)O* + H*", "face": "Cu(111)", "about": "Part of a network of reactions for the thermal atomic layer deposition of Cu on itself. The slab was cut from the crystal at rev-vdW-DF2's lattice (a = 3.608 Å), and is 6.2 Å thick, with its lowest 50% of atoms held. In rev-vdW-DF2's tests of this slab with Cl, CO and an adatom, a finer k-mesh than the energies' moved an energy of adsorption by up to 0.02 eV (1.4%), a wider cell (where the site was the same) by 0.03 eV (2.2%), and more held layers by 0.04 eV (3.0%), where the percentages are of those energies' mean size.", "method": "Plane-wave PAW DFT in our DFT code. rev-vdW-DF2 made the structures and vibrations, from starts that learned potentials proposed, and r²SCAN+rVV10, optB88-vdW and RPBE are single points on those structures. optB88-vdW is close kin to rev-vdW-DF2, so their agreement shows little, and RPBE has no dispersion, so it binds large fragments too weakly. A star marks what is adsorbed. Each fragment is alone in its cell on a clean face, where a film that grows is crowded and rough. Energies are electronic, with no zero-point energy unless they say so. The slab is Cu64, with its lowest 32 atoms held, in a cell of 0.90 nm² by 25 Å, with a dipole correction. Its k-mesh is 2×2 shifted for structures and 4×4 shifted for energies, which are extrapolated from a Gaussian smearing of 0.2 eV. Each energy had a search for lower electronic states. rev-vdW-DF2's also tested for a magnet, and the other methods have spin only where it found one. Wavenumbers are with the slab held still, so by the reduced mass the stretch of a bond to one of its atoms is too low, by up to about half where that atom is much the lighter. Reactants and products are each at their lowest found, and apart, from runs that aren't among those timed here. Atoms count as bonded within 1.22 times the sum of their covalent radii plus 0.1 Å, and hollows of different stacking aren't told apart.", "search": "The learned potential PET-MAD began 18 scans and 40 guesses with the bonds half made, and refined the lowest, which it also tried at 24 other places. Another learned potential climbed from 32 copies of the lowest tops. DFT tried 4 of the lowest paths, and a lower one may exist. Moves between sites and conformers are taken to be faster than the step. One calculator jumped between all these structures, which is the likely cause of any warning on its trajectory's energy.", "known_errors": ["Against 15 barriers of small molecules on Ru, Rh, Ir and NiAl, derived from measurements (three are those of functionals that match molecular beams, one of them RPBE), the mean absolute error was 0.41 eV (46% of the mean size) in rev-vdW-DF2, 0.50 (55%) in r²SCAN+rVV10, 0.35 (39%) in optB88-vdW and 0.16 (18%) in RPBE. On average rev-vdW-DF2 put the 7 from the gas 0.56 eV (77%) too low, the 5 splittings on the surface 0.29 eV (31%) too low and the 3 recombinations 0.28 eV (22%) too high. In rev-vdW-DF2, 29 differences between them of over 0.2 eV (0.87 on average) were 58% off, and 86% had the right sign. So rev-vdW-DF2 missed our pass mark (0.2 eV and 25%, with differences under 50% off and 85% right in sign). RPBE met it. Trends between faces are barely tested. No measured case had a halogen, a precursor or a large ligand, or was on Mo or a silicide.", "A random 162 steps were searched again on PET-MAD alone, about three times as hard and from another seed. In rev-vdW-DF2 its top was over 0.1 eV lower (about 14% of a typical barrier) in 24, and that much higher in 11. Only 10 of the lower ones were converged saddles that lead to the products, and those were at most 0.5 eV lower.", "As a test of the program alone, VASP made r²SCAN+rVV10 single points on the same structures for 1099 steps of smaller fragments without spin. Its barriers differed from our DFT code's by a mean 0.004 eV (0.6% of their mean size), and by at most 0.03."], "outcome": "The top is a saddle that was converged on DFT's forces, with a negative curvature along its mode. DFT relaxations from its two sides gave the structures before and after it. Those could stop at 0.05 eV/Å, so either may be a shelf and no true minimum.", "top_above_the_reactants_eV": {"rev-vdW-DF2": 1.88, "r²SCAN+rVV10": 1.76, "optB88-vdW": 1.97, "RPBE": 2.29, "range": "0.53 eV, 27% of their mean size (0.21 eV without RPBE)"}, "reaction_energy_eV": {"rev-vdW-DF2": 1.18, "r²SCAN+rVV10": 0.9, "optB88-vdW": 1.26, "RPBE": 1.67, "range": "0.77 eV, 61% of their mean size (0.36 eV without RPBE)", "signs": "agree"}, "rates": {"about": "By transition-state theory, at kT/h over the highest in free energy of the top and the two sides, with no tunnelling, diffusion or count of equivalent paths. Where two fragments meet, a constant is per site, and is to be multiplied by both coverages. The adsorbate's atoms vibrate harmonically on a rigid slab, with imaginary modes and those under 50 cm⁻¹ raised to that, which understates the entropy of what is loosely bound.", "°C": [200, 300, 400], "forward": {"rev-vdW-DF2_zero_point_change_to_the_top_eV": -0.2, "rev-vdW-DF2_prefactor_over_the_top_at_300_°C_per_s": "7.6e+11", "log10_rate_constant_per_s": {"rev-vdW-DF2": [-6.0, -2.9, -0.6], "r²SCAN+rVV10": [-4.7, -1.8, 0.3], "optB88-vdW": [-7.0, -3.7, -1.3], "RPBE": [-10.3, -6.4, -3.7], "range": [5.6, 4.6, 4.0], "range_without_RPBE": [2.3, 1.9, 1.6]}}, "backward": {"rev-vdW-DF2_zero_point_change_to_the_top_eV": -0.05, "rev-vdW-DF2_prefactor_over_the_top_at_300_°C_per_s": "2.0e+13", "log10_rate_constant_per_s": {"rev-vdW-DF2": [6.2, 7.5, 8.4], "r²SCAN+rVV10": [4.7, 6.2, 7.3], "optB88-vdW": [6.1, 7.4, 8.4], "RPBE": [7.2, 8.3, 9.1], "range": [2.5, 2.1, 1.8], "range_without_RPBE": [1.5, 1.3, 1.1]}}}, "in_rev-vdW-DF2": {"apart": {"CH3C(O)O*": "O to 1 Cu (×2)", "CH2C(O)O*": "C to 1 Cu (×2); O to 2 Cu; O to 1 Cu", "H*": "H to 3 Cu"}, "along_the_path": {"before": {"eV_against_the_top_on_the_structures_mesh": -1.86, "parting_C1–H3_Å": 1.1, "bonded": "O to 1 Cu (×2)"}, "top": {"eV_against_the_top_on_the_structures_mesh": 0.0, "parting_C1–H3_Å": 1.78, "bonded": "C to 1 Cu; H to 1 Cu; O to 1 Cu (×2)"}, "after": {"eV_against_the_top_on_the_structures_mesh": -0.62, "parting_C1–H3_Å": 3.49, "bonded": "C to 1 Cu (×2); H to 3 Cu; O to 1 Cu; O to 2 Cu"}}, "at_the_top": {"bonds_to_the_slab_Å": {"C1–Cu(s)": [2.26], "H3–Cu(s)": [1.64], "O6–Cu(s)": [1.98], "O7–Cu(s)": [1.97]}, "own_bonds_Å": {"C1–H2": 1.09, "C1–H4": 1.09, "C1–C5": 1.47, "C5–O6": 1.29, "C5–O7": 1.29}, "bader_charge_e": -0.95, "bader_charges_e": {"C1": -0.14, "H2": 0.06, "H3": -0.11, "H4": 0.06, "C5": 1.42, "O6": -1.12, "O7": -1.12}, "work_function_eV": {"clean": 5.02, "with_it": 5.12}, "d_band_centre_of_the_bonded_atoms_when_clean_eV": -2.44, "largest_move_of_a_slab_atom_Å": 0.11, "wavenumbers_cm-1": "779i 65 86 98 236 285 306 442 465 603 681 792 921 963 1014 1219 1287 1340 1399 3028 3122", "structure_Å": "C1 0.00 0.00 2.34; H2 -0.93 -0.40 2.75; H3 0.01 -1.24 1.06; H4 0.92 -0.42 2.76; C5 0.02 1.45 2.10; O6 1.17 2.04 1.98; O7 -1.11 2.07 1.99; Cu(s) 0.02 0.08 0.08; Cu(s) 1.38 2.41 0.05; Cu(s) -1.33 2.40 0.05"}}, "run_times": ["a search for a fragment's poses with the learned potential PET-MAD (71 atoms): 434 s on 16 vCPUs (AMD EPYC).", "a search for a step's saddles with the learned potential PET-MAD (71 atoms): 892 s on 16 vCPUs (AMD EPYC).", "rev-vdW-DF2 search for a saddle and its ends in our DFT code, with the learned potential PET-MAD choosing the steps, 2 runs (71 atoms): 769 to 1,107 s each on 16 vCPUs (AMD EPYC, Intel Xeon).", "rev-vdW-DF2 relaxation of a slab in our DFT code (64 atoms): 33 s on 16 vCPUs (AMD EPYC).", "rev-vdW-DF2 single point on a slab in our DFT code, with a search for lower electronic states, 3 runs (64 to 71 atoms): 22 to 432 s each on 16 vCPUs (AMD EPYC, Intel Xeon).", "r²SCAN+rVV10 single point on a slab in our DFT code, with a search for lower electronic states, 2 runs (64 to 71 atoms): 210 to 298 s each on 16 vCPUs (AMD EPYC, Intel Xeon).", "optB88-vdW single point on a slab in our DFT code, with a search for lower electronic states, 2 runs (64 to 71 atoms): 72 to 73 s each on 16 vCPUs (AMD EPYC, Intel Xeon).", "RPBE single point on a slab in our DFT code, with a search for lower electronic states, 2 runs (64 to 71 atoms): 50 to 76 s each on 16 vCPUs (AMD EPYC, Intel Xeon).", "searches for saddles and their ends with a learned potential, and not DFT (71 atoms): 25 s on one shared H100.", "rev-vdW-DF2 force constants of an adsorbate by finite differences in our DFT code, 2 runs (71 atoms): 600 to 685 s each on 16 vCPUs (Intel Xeon)."]}